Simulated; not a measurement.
{"formula": "C7H12N2O6", "space_group": "P2_1", "property": "band gap", "method": {"name": "HSE06, without phonons or spin–orbit coupling, but for the values that name the coupling", "program": "dft", "known_error": ""}, "notes": ["Coordinates of k are in the reciprocal axes of the conventional cell."], "structure": {"cell": {"a": 6.136, "b": 6.199, "c": 12.677, "beta": 102.15}, "sites": [["C", "2a", 0.0255, 0, 0.1253], ["C", "2a", 0.0125, 0.3085, 0.4417], ["C", "2a", 0.1601, 0.2954, 0.5504], ["C", "2a", 0.1751, 0.6127, 0.8463], ["C", "2a", 0.2123, 0.326, 0.3933], ["C", "2a", 0.3508, 0.3055, 0.5004], ["C", "2a", 0.3867, 0.5417, 0.9233], ["H", "2a", -0.0025, 0.8904, 0.8019], ["H", "2a", 0.0717, 0.8206, 0.2628], ["H", "2a", 0.1266, 0.8935, 0.9335], ["H", "2a", 0.1852, 0.5818, 0.7628], ["H", "2a", 0.2598, 0.7684, 0.1799], ["H", "2a", 0.2749, 0.9334, 0.836], ["H", "2a", 0.3401, 0.8009, 0.5158], ["H", "2a", 0.3591, 0.165, 0.7319], ["H", "2a", 0.3729, 0.5688, 1.0068], ["H", "2a", 0.4145, 0.3703, 0.9125], ["H", "2a", 0.4557, 0.4878, 0.2551], ["H", "2a", 0.4692, 0.1293, 0.0922], ["O", "2a", 0.0842, 0.054, 0.0414], ["O", "2a", 0.132, 0.2811, 0.6443], ["O", "2a", 0.1917, 0.8044, 0.595], ["O", "2a", 0.2448, 0.3503, 0.3005], ["O", "2a", 0.438, 0.798, 0.4583], ["O", "2a", 0.4687, 0.0862, 0.7862], ["N", "2a", 0.1206, 0.8456, 0.192], ["N", "2a", 0.1424, 0.8488, 0.8565]], "relaxed_in": "r²SCAN+rVV10", "starting_structure": "a measured one from the Crystallography Open Database"}, "values": {"band_gap_eV": 3.89, "gap_type": "direct", "valence_top_at": "zone-boundary point k = (0.5, 0, 0)", "conduction_bottom_at": "zone-boundary point k = (0.5, 0, 0)", "least_direct_gap_eV": 3.89, "band_gap_with_spin_orbit_eV": 3.89}, "ground_state": {"method": "r²SCAN+rVV10", "program": "dft", "energy_above_hull_meV_per_atom": 184, "band_gap_eV": 2.81, "magnetic_order": "none"}, "notes_on_the_results": {"notes": ["Spin–orbit coupling doesn't change the gap in r²SCAN on this structure, and so is taken not to change HSE06's.", "The remaining notes are on the crystal's structure and ground state.", "Its volume ends 6% smaller than in the measured structure from which it began. The calculation leaves out thermal and zero-point expansion."]}, "run_times": {"this_property": ["HSE06 single point with band energies (54 atoms, 24 k-points, bands at 4 k-points): 35 s on 16 vCPUs (AMD EPYC).", "r²SCAN single point, 2 runs (54 atoms): 11 s (24 k-points) and 23 s (90 k-points) on 16 vCPUs (AMD EPYC).", "r²SCAN single point with band energies, 2 runs (54 atoms, 24 k-points): 14 s (bands at 12 k-points) and 29 s (bands at 76 k-points) on 16 vCPUs (AMD EPYC).", "r²SCAN+SOC single point with band energies (54 atoms, 24 k-points, with a search for the band edges over many further k-points): 2.0 min on 16 vCPUs (AMD EPYC).", "Together these used 62 vCPU-minutes.", "Of these, the runs added for a study of the band edges with spin–orbit coupling (methods run: r²SCAN, r²SCAN+SOC) used 53 vCPU-minutes.", "A calculation may also rest on runs that weren't added for it."]}}